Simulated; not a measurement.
{"formula": "RbTaMoO6", "space_group": "Imma", "property": "orbital make-up of the electronic states", "method": {"name": "r²SCAN, with Löwdin's projections of the states", "program": "our DFT code", "known_error": "In our tests on 61 crystals, our DFT code and VASP agreed within 0.05 eV on a centre and 1 point on a share nine times in ten, but another choice of orbitals often changes a share by 10 to 60% of itself, and typically moves a centre by 0.1 eV, or by 0.3 for an early metal's d and 0.7 for a metal's p."}, "notes": ["Our DFT code projects the states on free atoms' orbitals, made orthogonal by Löwdin's method, and our own script averages over energy, so counts and shares are approximate.", "A shell's centre is the mean energy of the middle 80% of its filled states, over all its element's atoms, and its marks are the means around their 10% and 90% points. Its count includes its share of the bonds, so a formally empty shell has one too.", "What a shell has below the lowest energy that is counted, as in the 2s bands of N, O and F, is left out, so its count can be short.", "Energies are from the valence-band top, and states are counted down to −12 eV, or −17 for Rb 4p. A shell may have gaps between its marks, so its centre is a mean and needn't be a level. Weight in a distant band can pull a mark far out, and the centre too.", "The shares of the highest filled and the lowest empty state are means over any states that are degenerate with them. Those within 0.3 eV can differ, since a flatter band nearby can outweigh that state.", "The rest of the states lies in shells that aren't named, such as most elements' outer s, or in no orbital, as between the atoms. Most metals' empty p shells aren't projected on, so their neighbours' counts and shares take in part of that weight.", "These states are calculated without spin–orbit coupling, which would split Rb 4p and Ta 5d.", "The remaining notes are on the crystal's structure and ground state.", "The gap in r²SCAN is typically 20 to 30% too narrow, by our tests."], "values": {"filled_shells": {"Rb 4p": {"electrons_per_atom": 6.0, "centre_eV": -9.05, "lower_mark_eV": -9.1, "upper_mark_eV": -9.0}, "Ta 5d": {"electrons_per_atom": 2.3, "centre_eV": -3.34, "lower_mark_eV": -5.2, "upper_mark_eV": -1.5}, "Mo 4d": {"electrons_per_atom": 3.3, "centre_eV": -4.14, "lower_mark_eV": -5.7, "upper_mark_eV": -1.9}, "O 2p": {"electrons_per_atom": 4.9, "centre_eV": -2.15, "lower_mark_eV": -4.8, "upper_mark_eV": -0.4}}, "shares_within_0.3_eV_of_the_valence_band_top_percent": {"O 2p": 97, "Ta 5d": 1, "Mo 4d": 1, "the rest": 1}, "shares_within_0.3_eV_of_the_conduction_band_bottom_percent": {"Mo 4d": 61, "O 2p": 32, "Ta 5d": 3, "the rest": 4}, "shares_of_the_highest_filled_state_percent": {"O 2p": 99, "the rest": 1}, "shares_of_the_lowest_empty_state_percent": {"Mo 4d": 60, "O 2p": 30, "Ta 5d": 6, "the rest": 3}}, "structure": {"cell": {"a": 7.284, "b": 7.346, "c": 10.365}, "sites": [["Rb", "4e", 0, 0.25, 0.6336], ["Ta", "4a", 0, 0, 0], ["Mo", "4c", 0.25, 0.25, 0.25], ["O", "4e", 0, 0.25, 0.3071], ["O", "4e", 0, 0.25, 0.9344], ["O", "16j", 0.1902, 0.0679, 0.1276]], "relaxed_in": "r²SCAN", "starting_structure": "a calculated one from the Alexandria database"}, "ground_state": {"method": "r²SCAN", "program": "our DFT code", "energy_above_hull_meV_per_atom": 31, "magnetic_order": "none"}, "notes_on_the_results": {"notes": ["The highest energy at which Rb 4p holds most of the states is −8.99 eV, and the next band begins 2.65 eV above that.", "The remaining notes are on the crystal's structure and ground state.", "The crystal lies 31 meV per atom above another structure of this formula, one from our own calculations in space group Ima2."]}, "run_times": {"this_property": ["Our DFT code, r²SCAN single point with density of states (18 atoms, 5×5×5 k-mesh, 11×11×11 k-mesh for the density of states): 54 s on 16 vCPUs (Intel Xeon)."]}}